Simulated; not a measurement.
{"formula": "CaZn2GaAl", "space_group": "I-4m2", "property": "Bader charges", "method": {"name": "r²SCAN, with Bader's analysis of the density", "program": "our DFT code", "known_error": "In our tests on over 100 crystals, our DFT code's and VASP's mean charges of an element differed by 0.01 e in the median, and by about 0.3 e at most, in perchlorates, where our DFT code's match a calculation with all the electrons."}, "notes": ["A Bader charge is not an oxidation state: in a salt it's usually smaller, and in an alloy it also counts how the atoms share the space.", "Our own script averages the atoms' charges, and gives any maximum of the density on a bond between two like atoms of a non-metal or metalloid to those atoms.", "Electrons between the atoms, as in an electride, count as an atom's unless the density has a maximum there."], "caution": "The crystal's structure or ground state is in some doubt; see the notes after the results.", "structure": {"cell": {"a": 4.082, "c": 11.265}, "sites": [["Ca", "2a", 0, 0, 0], ["Zn", "4e", 0, 0, 0.3911], ["Ga", "2c", 0, 0.5, 0.25], ["Al", "2d", 0, 0.5, 0.75]], "relaxed_in": "r²SCAN", "starting_structure": "a calculated one from the Open Quantum Materials Database"}, "values": {"mean_charges_e": {"Ca": 1.38, "Zn": -0.86, "Ga": -0.48, "Al": 0.82}, "mean_basin_volumes_Å3": {"Ca": 14.3, "Zn": 21.9, "Ga": 21.2, "Al": 14.5}}, "ground_state": {"method": "r²SCAN", "program": "our DFT code", "energy_above_hull_meV_per_atom": 25, "magnetic_order": "none"}, "notes_on_the_results": {"notes": ["The remaining notes are on the crystal's structure and ground state.", "Another structure of this formula, one from Alexandria in space group Imm2, lies 18 meV per atom below the crystal."]}, "run_times": {"this_property": ["Our DFT code, r²SCAN single point with Bader charges (5 atoms, 864 k-points): 18 s on 4 vCPUs (Intel Xeon)."]}}